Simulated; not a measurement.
{"formula": "Sr2ZnO3", "space_group": "Pnma", "property": "point defect", "of": {"defect": "Al on Zn's site"}, "method": {"name": "HSE06 supercell at one k-point, with the atoms held where r²SCAN left them after a search in PBEsol, and corrected for its size", "program": "VASP 6.6.1, with our DFT code for the band gap and the permittivities, and pydefect 0.10.1 for the correction", "known_error": "Twenty donors' levels were 0.13 eV from measured ones on average, but the eight deeper than 0.1 eV were 0.3 off and the worst 1.2."}, "notes": ["Charges from +1 to −1 were calculated, in a supercell of 96 atoms whose images lie 10.0 Å apart. There, at one mean-value k-point, away from Γ, VASP relaxed ten defect structures with PBEsol, and then, with r²SCAN, the best at each charge that the defect held. A relaxation stops, often at its first step in the second functional, once it is predicted to gain under 4 meV more in the first or 8 meV in the second, and that gain is counted. One that runs out of steps may have up to 50 meV left. The size correction (after Kumagai and Oba) uses a static permittivity of 12.6 to 13.7 by axis.", "Only the nearest neighbours are listed, so longer bonds may be left out.", "The remaining notes are on the crystal's structure and ground state.", "The gap in r²SCAN is typically 20 to 30% too narrow, by our tests."], "caution": "Some of these results are doubtful; see the notes after them.", "structure": {"cell": {"a": 7.222, "b": 3.485, "c": 13.917}, "sites": [["Sr", "4c", 0.0912, 0.25, 0.2175], ["Sr", "4c", 0.2196, 0.25, 0.9514], ["Zn", "4c", 0.1121, 0.25, 0.6248], ["O", "4c", 0.0197, 0.25, 0.4], ["O", "4c", 0.1655, 0.25, 0.7667], ["O", "4c", 0.363, 0.25, 0.5711]], "relaxed_in": "r²SCAN", "starting_structure": "a guess, made by putting other elements into another crystal's structure, and relaxing or resizing it with learned potentials"}, "values": {"host_band_gap_eV": 4.3, "stable_charges": [1, 0], "transition_levels": [{"charges": "+1/0", "above_valence_band_eV": 4.27, "below_conduction_band_eV": 0.03, "kind": "shallow donor"}]}, "ground_state": {"method": "r²SCAN", "program": "our DFT code", "energy_above_hull_meV_per_atom": 6, "magnetic_order": "none"}, "notes_on_the_results": {"notes": ["VASP then ran HSE06 on two of the defect's structures and on the perfect cell, with the atoms held. Those are the states that were stable in r²SCAN or might become so, and the hybrid hasn't tested any other charge. The valence-band top is the perfect cell's highest level, moved by r²SCAN's step from its k-point to the true top, and the gap of 4.3 eV is HSE06's by our DFT code.", "As the Fermi level rises through the gap, the defect's charge goes from +1 to 0. (+1/0) is shallow: no deeper state of its electron was found, and a hydrogen-like model with a calculated band mass of 0.35 free-electron masses binds it by roughly 0.027 eV. No negative state was found to be stable in the gap.", "Counting from the valence-band top, the study from r²SCAN's energies, in the same gap, has (+1/0) shallow, about 0.027 eV from the conduction-band bottom by a hydrogen-like model.", "At a charge of +1, it has 4 O at 1.77 to 1.81 Å, where Zn had 4 O at 1.96 to 2.02 Å.", "In HSE06 some of the charge is in a band at a charge of 0, so that state is left out.", "At a charge of −1 the extra electrons spread widely from each of the search's usual starting structures that settled in PBEsol, whose conduction band lies too low. So four distorted starting structures were relaxed again at a k-point where that band lies 0.74 eV higher. None gave a settled structure with those electrons localised in the gap. A DX centre isn't ruled out.", "These further numbers aren't settled. A state at a charge of 0 isn't counted, since some of the charge is in a band. If it is counted, then by HSE06's own states, at +1 and 0, (+1/0) lies 0.27 eV inside the conduction band. The energy of so spread an electron depends on the cell. At its one k-point, the perfect crystal's lowest empty level lies 0.54 eV above the conduction-band bottom, and the electron gains up to 0.09 eV by exchange with itself.", "A shallow level's depth isn't the hybrid's own, since the model takes its mass and permittivity from the study in r²SCAN. HSE06 often makes so wide a gap too narrow, by a few tenths of an eV or, in the widest, by over 2 eV, so levels may lie further from one edge or both than is given, and one just inside the true gap may be missed."]}, "run_times": {"this_property": ["Our DFT code, r²SCAN single point (24 atoms, 30 k-points): 18 s on 4 vCPUs (AMD EPYC).", "Our DFT code, HSE06 single point (24 atoms, 24 k-points): 64 s on 16 vCPUs (AMD EPYC).", "Our DFT code, r²SCAN single point with band energies (24 atoms, 72 k-points, bands at 4 k-points): 26 s on 4 vCPUs (AMD EPYC).", "Our DFT code, r²SCAN DFPT Γ-point phonons, permittivity and Born charges with their ground state (24 atoms, 30 k-points, further k-points of its own for the field's response): 78 s on 16 vCPUs (AMD EPYC).", "pydefect, finite-size charge corrections, 10 runs: 3 to 4 s each on 4 vCPUs, summing to 31 s.", "Its runs, timed or not, include those on the perfect crystal, and the semilocal search for the defect's structures."]}}